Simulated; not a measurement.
{"formula": "RuC4O4", "space_group": "Ibam", "property": "point defect", "of": {"defect": "Cl on O's site", "site": ["O", "8j", 0.1923, 0.1998, 0]}, "method": {"name": "r²SCAN+rVV10 supercell at one k-point, searched from several starting structures in PBEsol, corrected for its size, and set against HSE06's band edges", "program": "VASP 6.6.1, with our DFT code for the band edges and the permittivity, and pydefect 0.10.1 for the correction"}, "notes": ["Charges from +1 to −3 were calculated, in a supercell of 90 atoms whose images lie 11.6 Å apart. There, at one mean-value k-point, away from Γ, VASP relaxed 19 defect structures with PBEsol, and then, with r²SCAN+rVV10, the best at each charge that the defect held. A relaxation stops, often at its first step in the second functional, once it is predicted to gain under 4 meV more in the first or 8 meV in the second, and that gain is counted. One that runs out of steps may have up to 50 meV left. The size correction (after Kumagai and Oba) uses a static permittivity of 3.4 to 11.5 by axis. Of two sites it is on the one that is lowest at a charge of +1, by 0.06 eV in PBEsol. Its other charges were started only there, and on another site its levels may differ.", "Only the nearest neighbours are listed, so longer bonds may be left out.", "The remaining notes are on the crystal's structure and ground state.", "The gap in r²SCAN+rVV10 is typically 20 to 30% too narrow, by our tests."], "caution": "Some of these results are doubtful; see the notes after them.", "structure": {"cell": {"a": 6.768, "b": 13.975, "c": 5.726}, "sites": [["Ru", "4c", 0, 0, 0], ["C", "8j", 0.1211, 0.1257, 0], ["C", "8j", 0.2578, 0.9403, 0], ["O", "8j", 0.0904, 0.4045, 0], ["O", "8j", 0.1923, 0.1998, 0]], "relaxed_in": "r²SCAN+rVV10", "starting_structure": "a calculated one from the Materials Project"}, "values": {"stable_charges": null, "transition_levels": null, "formation_energy_with_fermi_level_at_valence_band_top_eV": null, "formation_energy_with_fermi_level_in_mid_gap_eV": null}, "ground_state": {"method": "r²SCAN+rVV10", "program": "our DFT code", "energy_above_hull_meV_per_atom": 230, "magnetic_order": "none"}, "notes_on_the_results": {"notes": ["The band edges are HSE06's, by our DFT code, 3.1 eV apart. Aligned by the mean electrostatic potential, HSE06's valence-band top lies 0.13 eV below r²SCAN+rVV10's, and its conduction-band bottom 0.53 eV above r²SCAN+rVV10's, whose gap is 2.45 eV with the supercell's settings. Unless it is said below, a deep level stays put while those edges move, so its depth changes by that edge's shift.", "The defect's levels aren't settled, since the perfect crystal itself may gain by the distortion that the defect sets off.", "What follows is what came out all the same, and none of it is settled. As the Fermi level rises through the gap, the defect's charge goes from +1 to 0, then −1, then −3. (+1/0) isn't settled: it comes out 0.11 eV above the valence-band top and 3.00 eV below the conduction-band bottom, but would move towards the trapped hole's level by as much as that one is too deep. The crossing (+1/−1) doesn't depend on that, and lies 0.79 eV above the valence-band top. (0/−1) lies 1.47 eV above the valence-band top and 1.64 eV below the conduction-band bottom: its hole traps itself on and around one Ru (one with 5 C and 2 Ru neighbours). That comes from the closed shell's own orbital, counted from the band edge, which avoids the self-interaction that spreads such a carrier. This level moves with that edge, so HSE06's shift is no part of its depth. In our tests a carrier that spreads this far over its neighbours came out 0.2 to 0.3 eV too deep in a cell of the usual size. (−1/−3) lies 2.56 eV above the valence-band top and 0.55 eV below the conduction-band bottom. It takes more than one electron at once (negative U), and there the charge −2 lies 0.12 eV higher.", "At a charge of +1, it has 1 C at 1.66 Å, where O had 1 C at 1.14 Å, and lies 0.6 Å off the site, and one C atom has moved 1.1 Å away from the defect's site. At a charge of −1, it has 1 C at 1.75 Å, where O had 1 C at 1.14 Å, and lies 0.7 Å off the site, and one C atom has moved 1.3 Å away from the defect's site. At a charge of −3, it has 1 C at 1.83 Å, where O had 1 C at 1.14 Å, and lies 0.5 Å off the site, and one C atom has moved 1.2 Å away from the defect's site. At a charge of 0 the defect has the trapped hole. 35% of its orbital is on one Ru, with 24% on one O and 9% on one C nearby. The Ru's 5 bonds to C, of 1.93 to 2.13 Å, change by between −0.05 and +0.09 Å, and its 2 bonds to Ru, of 2.80 to 2.99 Å, shorten by 0.05 Å.", "Formation energy, not settled: 2.31 eV with the Fermi level in mid-gap (2.29 eV at the valence-band top and −0.33 eV at the conduction-band bottom), under the conditions of growth that favour the defect most, with chemical potentials, counted from the elements at 0 K, of −1.20 eV for Cl and −2.08 eV for O, in equilibrium with elemental C, Cl₂ gas at 1000 K and 1 bar and solid CO₂ from the Materials Project. Where the energy is below zero, the defect would form until it had moved the Fermi level. These energies put the crystal 230 meV per atom above its competing phases of other formulas, so it is taken as level with them, which narrows the chemical potentials' range or fixes them.", "At a charge of 0 the defect can capture an electron from the conduction-band bottom, which frees 1.64 eV. Its luminescence isn't settled, since its levels aren't, so these numbers are only for information. The atoms then move, by 2.6 amu^½ Å in mass-weighted distance, and give 0.64 eV to phonons, so the emission peaks at 1.00 eV. Of that relaxation, 0.26 eV is the correction for the cell's size, mostly for the ions' polarisation beyond it. The motion and its forces are only those within the cell. By the forces that set off that motion, the phonons' mean energy is 86 meV, and so the Huang–Rhys factor is 7.5. That makes the band 0.55 eV wide at half its height in the cold, and 0.57 eV at 300 K. The two states' parabolas cross 0.39 eV up, which is the classical barrier to capture without light. Any error in HSE06's gap passes into these energies.", "At a charge of −2 and −3 at least one starting structure didn't settle, or rearranged the whole cell, and is left out."], "on_the_method": {"known_error": "Twenty donors' levels were 0.15 eV from measured ones on average, but the seven deeper than 0.1 eV were 0.4 off and the worst 1.4; formation energies were 0.5 eV off for Schottky and Frenkel pairs, nearly all in halides, and a like calculation of neutral oxygen vacancies was 0.8 eV off."}}, "run_times": {"this_property": ["Our DFT code, r²SCAN single point, 2 runs (18 atoms): 6 s (32 k-points) and 21 s (147 k-points) on 4 vCPUs.", "Our DFT code, r²SCAN single point with band energies (18 atoms, 32 k-points, bands at 62 k-points): 7 s on 16 vCPUs (AMD EPYC).", "Our DFT code, r²SCAN single point with band energies (18 atoms, 32 k-points, bands at 15 k-points): 20 s on 4 vCPUs (Intel Xeon).", "Our DFT code, HSE06 single point with band energies (18 atoms, 32 k-points, bands at 1 k-point): 43 s on 16 vCPUs (AMD EPYC).", "Our DFT code, r²SCAN single point with band energies (18 atoms, 75 k-points, bands at 4 k-points): 10 s on 4 vCPUs (Intel Xeon 6975P-C).", "Our DFT code, r²SCAN DFPT Γ-point phonons, permittivity and Born charges with their ground state (18 atoms, 72 k-points, further k-points of its own for the field's response): 41 s on 16 vCPUs (AMD EPYC).", "pydefect, finite-size charge corrections, 51 runs: 2 to 4 s each on 4 vCPUs, summing to 2.2 min.", "Its runs, timed or not, include those on the perfect crystal, and any on an element, but not those behind its hull of competing phases."]}}